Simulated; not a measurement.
{"formula": "Ba2GeP2", "space_group": "P2_1/c", "property": "point defect", "of": {"defect": "Si on P's site", "site": ["P", "4e", 0.2446, 0.096, 0.6726]}, "method": {"name": "r²SCAN+rVV10 supercell at one k-point, searched from several starting structures in PBEsol, corrected for its size, and set against HSE06's band edges", "program": "VASP 6.6.1, with our DFT code for the band edges and the permittivity, and pydefect 0.10.1 for the correction", "known_error": "Twenty-four acceptors' levels were 0.26 eV from measured ones on average, and mostly too deep; formation energies were 0.5 eV off for Schottky and Frenkel pairs, nearly all in halides, and a like calculation of neutral oxygen vacancies was 0.8 eV off."}, "notes": ["Charges from +1 to −3 were calculated, in a supercell of 60 atoms whose images lie 9.5 Å apart. There, at one mean-value k-point, away from Γ, VASP relaxed 15 defect structures with PBEsol, and then, with r²SCAN+rVV10, the best at each charge that the defect held. A relaxation stops, often at its first step in the second functional, once it is predicted to gain under 4 meV more in the first or 8 meV in the second, and that gain is counted. One that runs out of steps may have up to 50 meV left. The size correction (after Kumagai and Oba) uses a static permittivity of 14.8 to 19.2 by axis. Of two sites it is on the one that is lowest at a charge of −1, by 0.08 eV in PBEsol. Its other charges were started only there, and on another site its levels may differ."], "caution": "Some of these results are doubtful; see the notes after them.", "structure": {"cell": {"a": 8.561, "b": 9.536, "c": 7.493, "beta": 105.97}, "sites": [["Ba", "4e", 0.0077, 0.1427, 0.2611], ["Ba", "4e", 0.4805, 0.6628, 0.0993], ["Ge", "4e", 0.357, 0.0296, 0.9737], ["P", "4e", 0.2369, 0.5988, 0.6582], ["P", "4e", 0.2446, 0.096, 0.6726]], "relaxed_in": "r²SCAN+rVV10", "starting_structure": "a calculated one from the Materials Project"}, "values": {"host_band_gap_eV": 0.94, "stable_charges": [1, 0, -1], "transition_levels": [{"charges": "+1/0", "above_valence_band_eV": 0.11, "below_conduction_band_eV": 0.83}, {"charges": "0/-1", "above_valence_band_eV": 0.49, "below_conduction_band_eV": 0.45}], "formation_energy_with_fermi_level_at_valence_band_top_eV": {"+1": 1.53, "0": 1.65, "-1": 2.14}, "formation_energy_with_fermi_level_in_mid_gap_eV": 1.65, "growth_for_these_energies": {"favours_the_defect": "most", "chemical_potentials_from_elements_at_0_K_eV": {"Si": -0.34, "P": -0.87}, "in_equilibrium_with": ["solid BaGe₂ from the Materials Project", "solid Ba₄SiP₄ from the Materials Project", "solid Ba₂SiP₂ (structure by analogy)"]}, "unpaired_electrons": {"+1": 0, "0": 1, "-1": 0}, "capture_of_a_carrier": {"charge_before": -1, "captures": "hole", "zero_phonon_line_eV": 0.49, "relaxation_energy_eV": 0.15, "mean_phonon_energy_meV": 26, "huang_rhys_factor": 5.8, "classical_barrier_to_nonradiative_capture_eV": 0.2, "emission_peak_if_radiative_eV": 0.34, "emission_width_at_300_K_eV": 0.21}}, "ground_state": {"method": "r²SCAN+rVV10", "program": "our DFT code", "energy_above_hull_meV_per_atom": 0, "magnetic_order": "none"}, "notes_on_the_results": {"notes": ["Aligned by the mean electrostatic potential, HSE06's valence-band top lies 0.19 eV below r²SCAN+rVV10's, and its conduction-band bottom 0.10 eV above r²SCAN+rVV10's, whose gap is 0.65 eV with the supercell's settings. Unless it is said below, a deep level stays put while those edges move, so its depth changes by that edge's shift.", "At a charge of −1, it has 1 Ge at 2.32 Å, where P had 1 Ge at 2.29 Å. At a charge of 0, with one unpaired electron and 43% of the atoms' spin on one Si and one Ge, it has 1 Ge at 2.31 Å, where P had 1 Ge at 2.29 Å. At a charge of +1, it has 1 Ge at 2.29 Å, where P had 1 Ge at 2.29 Å.", "At a charge of −1 the defect can capture a hole from the valence-band top, which frees 0.49 eV. The atoms then move, by 1.9 amu^½ Å in mass-weighted distance, and give 0.15 eV to phonons, so the emission peaks at 0.34 eV. Of that relaxation, 0.06 eV is the correction for the cell's size, mostly for the ions' polarisation beyond it. The motion and its forces are only those within the cell. By the forces that set off that motion, the phonons' mean energy is 26 meV, and so the Huang–Rhys factor is 5.8. That makes the band 0.14 eV wide at half its height in the cold, and 0.21 eV at 300 K. The two states' parabolas cross 0.20 eV up, which is the classical barrier to capture without light. Any error in HSE06's gap passes into these energies. Stiff modes rule the phonons' mean energy, so the Huang–Rhys factor is a lower bound. In our tests in GaN, this method's emission peaks were 0.15 to 0.9 eV too low.", "The level (+1/0) lies inside r²SCAN's own valence band, and would leave the gap if it moved with that edge to HSE06's. The level (+1/0) lies so near the valence-band top that the charge +1 may not be stable. Only the nearest neighbours are listed, so longer bonds may be left out.", "The remaining notes are on the crystal's structure and ground state.", "At its size, the gap in r²SCAN+rVV10 is typically 20 to 40% too narrow, by our tests, and can be under half the real one."]}, "run_times": {"this_property": ["Our DFT code, r²SCAN single point (20 atoms, 20 k-points): 18 s on 4 vCPUs (AMD EPYC).", "Our DFT code, r²SCAN single point (20 atoms, 72 k-points): 11 s on 16 vCPUs (AMD EPYC).", "Our DFT code, r²SCAN single point with band energies, 5 runs (20 atoms): from 12 s (36 k-points, bands at 4 k-points) to 28 s (40 k-points, bands at 103 k-points) on 16 vCPUs, summing to 95 s.", "Our DFT code, HSE06 single point with band energies (20 atoms, 36 k-points, bands at 2 k-points): 4.2 min on 32 vCPUs (Intel Xeon).", "Our DFT code, r²SCAN DFPT Γ-point phonons, permittivity and Born charges with their ground state (20 atoms, 40 k-points, further k-points of its own for the field's response): 3.3 min on 16 vCPUs (Intel Xeon).", "pydefect, finite-size charge corrections, 45 runs: 2 to 4 s each on 4 vCPUs, summing to 99 s.", "Its runs, timed or not, include those on the perfect crystal, and any on an element, but not those behind its hull of competing phases."]}}